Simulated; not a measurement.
{"material": "amorphous Nb₆₃Ti₃₇ oxide", "family": "optical oxide films and glasses", "design": {"base": "Ti", "second": "Nb", "second_percent": 63, "third": null, "third_percent": 0, "fourth": null, "fourth_percent": 0}, "nominal_atomic_percent": {"Nb": 19.0, "O": 69.83, "Ti": 11.16}, "method": "The learned potential PET-MAD-S 1.6 cooled 6 melts of about 98 atoms (starting temperature 3300 to 3600 K) at 73 to 80 K/ps, with its pressure corrected to DFT's, to 45% of their starting temperature, and then to 300 K in a few ps. r²SCAN+rVV10 then relaxed each glass's atoms and volume at 0 K. Springs kept the hot anions from pairing. So fast a quench leaves more disorder than a real glass has, and the composition may really crystallise or unmix. VASP then calculated the cells in r²SCAN+rVV10 at one k-point, without spin. A learned potential proposes how the ions follow a strain or a field, and directions in which it slides are pinned. That can leave one cell's modulus a fifth too high. The moduli are Voigt's averages, an upper bound. Neighbours are counted within 1.32 times the cation's usual distance to its three nearest anions, and their means are over the cations. The mean bond length averages each kind of bond's median. The formation energy is from the elements' crystals and molecules, with no correction. The electrons' responses are plain r²SCAN's. The spectrum is of independent electrons on a finer mesh, with the empty bands raised by HSE06's shift. Tauc's line is fitted where α is 30,000 to 200,000 per cm, and no gap is given where it ends well below the cells' lowest transitions. The index is at 633 nm, from ε∞ in a finite field, with that spectrum's dispersion.", "check_against_measurements": {"summary": "Against measurements on dense films and bulk glasses of oxides and oxynitrides, this method's mean error, and its root-mean-square error in a change, were: density 1% low and 5% (45 cases); Young's modulus 18% low and 21% (29 cases); index 1% high and 3% (34 cases); dielectric constant κ 3% low and 37% (76 cases); Tauc gap 13% low and 23% (31 cases, and 1 with no value). Over amorphous materials of all sorts, they were 1% high and 2% for 50 bond lengths, and 1% high and 13% for 53 coordination numbers. No formation energy or thermal conductivity was compared.", "properties": {"density": {"bar": "met", "least_change_taken_as_resolved": "12%"}, "Young's modulus": {"bar": "missed, with an error in a change of 21% (23% among films), against a bar of 11% and 64% for predicting no change", "least_change_taken_as_resolved": "26%"}, "refractive index": {"bar": "missed, with an error in a change of 4.1% among films, against a bar of 3.5% and 19% for predicting no change", "least_change_taken_as_resolved": "7%"}, "dielectric constant κ": {"bar": "missed, with an error in a change of 37% (45% among films), against a bar of 15% and 90% for predicting no change", "least_change_taken_as_resolved": "57%"}, "Tauc gap": {"bar": "missed, with an error in a change of 23%, against a bar of 9% and 39% for predicting no change", "least_change_taken_as_resolved": "26%"}, "mean bond length": {"bar": "missed, with an error in a change of 2.7% among films, against a bar of 2% and 22% for predicting no change", "least_change_taken_as_resolved": "4%"}, "mean coordination number": {"bar": "missed, with an error in a change of 13% (15% among films), against a bar of 10% and 69% for predicting no change", "least_change_taken_as_resolved": "17%"}}}, "density_g_per_cm3": {"mean": 4.293, "standard_error": 0.052, "cells": 6}, "youngs_modulus_gpa": {"mean": 83.233, "standard_error": 2.011, "cells": 5}, "refractive_index": {"mean": 2.257, "standard_error": 0.021, "cells": 4}, "static_dielectric_constant": {"mean": 26.343, "standard_error": 1.727, "cells": 4}, "tauc_gap_ev": {"mean": 4.109, "standard_error": 0.016, "cells": 4}, "mean_coordination": {"mean": 5.579, "standard_error": 0.048, "cells": 6}, "mean_bond_length_angstrom": {"mean": 1.947, "standard_error": 0.005, "cells": 6}, "formation_energy_ev_per_atom": {"mean": -2.99, "standard_error": 0.004, "cells": 6}, "neighbours": {"Nb": {"O": {"number": 5.67, "median_distance_angstrom": 1.96}}, "O": {"Nb": {"number": 1.541, "median_distance_angstrom": 1.96}, "Ti": {"number": 0.869, "median_distance_angstrom": 1.923}}, "Ti": {"O": {"number": 5.424, "median_distance_angstrom": 1.923}}}, "spectrum": {"note": "Near and below the gap it includes the defect states that so fast a quench leaves.", "photon_energy_ev": [3.1, 3.6, 4.1, 4.6, 5.1, 5.6, 6.1, 6.6, 7.1], "epsilon_2": [0.0, 0.0, 0.023, 1.141, 4.135, 6.238, 6.588, 6.168, 5.658]}, "notes_on_the_results": {"remarks": ["Cell 6 gave no elastic constants. They came out unstable, which this method's noise can cause.", "HSE06's highest filled and lowest empty levels at Γ, which may be a defect's, lie 4.12, 4.08, 4.19, 4.14 eV apart in the cells. It puts the six levels on each side of the gap 1.10 eV further apart, on average, than r²SCAN does.", "Tauc's line is fitted to the cells' mean r²SCAN spectrum of independent electrons, raised by that much, where α is 30,000 to 200,000 cm⁻¹. α first reaches 10,000 cm⁻¹ at 4.25 eV and 100,000 cm⁻¹ at 4.65 eV.", "The cells' own indices are 2.287, 2.197, 2.282, 2.262, and those cells' mean density is 4.231 g/cm³."]}, "run_times": ["melt and quench on the learned potential PET-MAD-S 1.6, 6 runs (96 to 103 atoms): 3,905 to 5,103 s each on 4 vCPUs (Intel Xeon).", "r²SCAN+rVV10 relaxation in VASP, 6 runs (96 to 103 atoms): 525 to 2,085 s each on 16 vCPUs (AMD EPYC, Intel Xeon).", "r²SCAN response to a field in VASP, 4 runs (96 to 103 atoms): 1,938 to 4,018 s each on 16 vCPUs (AMD EPYC, Intel Xeon).", "r²SCAN+rVV10 force constants in VASP, 4 runs (96 to 103 atoms): 627 to 837 s each on 16 vCPUs (AMD EPYC, Intel Xeon).", "r²SCAN+rVV10 elastic constants in VASP, 5 runs (96 to 103 atoms): 977 to 2,019 s each on 16 vCPUs (AMD EPYC, Intel Xeon).", "HSE06 levels in VASP, 4 runs (96 to 103 atoms): 210 to 528 s each on 16 vCPUs (AMD EPYC, Intel Xeon).", "r²SCAN optical spectrum in VASP, 4 runs (96 to 103 atoms): 498 to 1,816 s each on 16 vCPUs (AMD EPYC).", "r²SCAN response to a field in VASP (again, by damped steps, as the Born charges had missed their sum rule) (103 atoms): 5,312 s on 16 vCPUs (AMD EPYC).", "r²SCAN response to a field in VASP (again, by damped steps, as the Born charges had missed their sum rule), with no result: 7,841 s on 16 vCPUs (AMD EPYC).", "r²SCAN+rVV10 elastic constants in VASP, with no result: 1,165 s on 16 vCPUs (AMD EPYC)."]}